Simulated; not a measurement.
{"formula": "Zr2CuZn3", "space_group": "Pmm2", "property": "surface energy and work function", "of": {"face": "(0 0 1)", "terminations": ["half a plane of Zn, with Zr at 1.32 Å and Zn at 2.48 Å beneath it as cut", "half a plane of Zn, with Zn at 1.23 Å, Zr at 2.53 Å and Cu at 3.68 Å beneath it as cut"]}, "method": {"name": "r²SCAN on a slab", "program": "dft", "known_error": "In our r²SCAN tests on four faces of Fe and Ni, work functions were 0.25 to 1.0 eV too low, and Fe's mean surface energy matched measurement; other magnets' are untested."}, "notes": ["The slab was started in the crystal's magnetic order, and no other was tried at the face.", "The surface stress is rough: in our test on one face of a metal, it went from 0.8 to 1.9 N/m with the mesh and the thickness.", "The cut leaves half of one plane on each side, and a face that ends in a whole plane can have very different values.", "The cut breaks 37.1 Zr–Zn (2.97 to 3.00 Å) and 11.1 Zn–Zn (2.46 to 2.48 Å) bonds per nm², for the two new faces together.", "The slab's two sides differ, so its energy and stress are their means, and any pair of numbers is in the order of the terminations.", "The slab is bare and stoichiometric. A learned potential (PET-OMat) chose its cut and starting positions, from which r²SCAN relaxed it, with its middle held. A reconstruction may have been missed, and no other thickness was tried."], "caution": "The crystal's structure or ground state is in some doubt; see the notes after the results.", "values": {"mean_surface_energy_J_per_m2": 1.82, "work_function_eV": [4.5, 4.13], "mean_tensile_surface_stress_averaged_over_directions_N_per_m": 1.9, "outer_atoms_move_out_from_slab_middle_A": [{"Zn": 0.01}, {"Zn": -0.17}]}, "structure": {"cell": {"a": 3.154, "b": 4.27, "c": 7.408}, "sites": [["Zr", "1a", 0, 0, 0], ["Zr", "1b", 0, 0.5, 0.4798], ["Cu", "1c", 0.5, 0, 0.3242], ["Zn", "1c", 0.5, 0, 0.656], ["Zn", "1d", 0.5, 0.5, 0.1557], ["Zn", "1d", 0.5, 0.5, 0.8213]], "relaxed_in": "r²SCAN", "starting_structure": "a calculated one from the Alexandria database", "slab": {"atoms": 24, "thickness_A": 14.8, "surface_cell": {"a": 3.15, "b": 8.54, "gamma": 90.0}}}, "ground_state": {"method": "r²SCAN", "program": "dft", "energy_above_hull_meV_per_atom": 49, "magnetic_order": "ferromagnetic", "kind_of_order_is_decided_in_this_method": false}, "notes_on_the_results": {"notes": ["Another cut of this face gives 1.83 J/m², as the mean of its two sides.", "The remaining notes are on the crystal's structure and ground state.", "The magnetic order is undecided, since the lowest states are too close to rank with confidence. DFT often gives a metal weak moments that the real one lacks, so this one's may not be real."]}, "run_times": {"this_property": ["The learned potential PET-OMat, first guess at the structure, which DFT may not use (6 atoms): 12 s on 4 vCPUs (AMD EPYC).", "The learned potential PET-OMat, screening and relaxations of candidate slabs, 3 runs (at most 96 atoms): from 29 s (1 face) to 2.9 min (12 faces) on 16 vCPUs, summing to 4.0 min.", "r²SCAN relaxation in a fixed cell, 6 runs (spin-polarised, cell with vacuum): from 76 s (12 atoms, 108 k-points, 4 steps) to 7.5 min (30 atoms, 36 k-points, 5 steps) on 16 vCPUs (Intel Xeon), summing to 20 min.", "r²SCAN single point, 9 runs: from 22 s (6 atoms, 2,106 k-points) to 7.6 min (24 atoms, 126 k-points, spin-polarised, cell with vacuum) on 16 vCPUs (Intel Xeon), summing to 26 min.", "Together these used 13 vCPU-hours.", "These runs were for 4 cuts of its faces together."]}}